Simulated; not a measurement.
{"formula": "LaCeI5", "space_group": "P2_1/m", "property": "magnetic ground state among collinear orders", "method": {"name": "r²SCAN+rVV10", "program": "dft", "known_error": "On compounds of Ce, Yb and the actinides in our tests, it told rightly whether a magnet has a net moment or is an antiferromagnet in 29 of 41, and gave moments to 30 of 43 that have no magnetic order. Its competing phases and elements may have used any of our builds. Put on one zero, their energies agreed within 0.13 meV per atom in nine of ten, but about one magnetic run in fifty ended in another state."}, "notes": ["The moments are spins alone, and a site's is that within a sphere whose radius is about 0.4 of its atom's shortest bond.", "The values with spin–orbit coupling rest on a further run, with no atom moved and the spins started along c. All the others leave it out. A small change in Ce's spin doesn't show that the coupling matters little.", "r²SCAN leaves the 4f electron of trivalent Ce at the Fermi level, which can make an insulator a metal. A partly filled 4f shell has several states in r²SCAN, and a calculation can end in one that is up to 0.1 eV per atom above the lowest.", "Beside the open 4f shell of trivalent Ce, Eu or Yb, the gap in r²SCAN+rVV10 usually opens at the 4f levels, and was 4 to 8 times too narrow in our tests on five oxides.", "The moment on Ce is the spin alone, without the orbital moment, which opposes the spin and is usually larger."], "caution": "Some of these results are doubtful; see the notes after them.", "structure": {"cell": {"a": 8.665, "b": 4.411, "c": 14.656, "beta": 89.82}, "sites": [["La", "2e", 0.0794, 0.25, 0.1577], ["Ce", "2e", 0.5813, 0.25, 0.6569], ["I", "2e", 0.1633, 0.25, 0.7746], ["I", "2e", 0.1445, 0.25, 0.3778], ["I", "2e", 0.4521, 0.25, 0.1795], ["I", "2e", 0.6533, 0.25, 0.43], ["I", "2e", 0.8047, 0.25, 0.9916]], "relaxed_in": "r²SCAN+rVV10", "starting_structure": "a calculated one from the Alexandria database"}, "values": {"magnetic_order": "ferromagnetic", "kind_of_order_is_decided_in_this_method": false, "net_moment_μB_per_formula_unit": 2.0, "magnetisation_T": 0.083, "site_moments_μB": {"La": 0.18, "Ce": 1.33}, "with_spin_orbit": {"sizes_of_spin_moments_μB": {"La": 0.18, "Ce": 1.31}, "net_spin_moment_μB_per_formula_unit": 1.99}, "without_it_on_the_same_k_points": {"sizes_of_spin_moments_μB": {"La": 0.18, "Ce": 1.33}, "net_spin_moment_μB_per_formula_unit": 2.0}, "list_of_orders_from_another_structure_or_filling": [{"order": "spins opposed in all of the La–La pairs at 5.31 Å, half of the Ce–Ce pairs at 4.42 Å and 1/4 at 5.29 Å (0.2 μB on only half of the La)", "energy_meV_per_magnetic_atom": -35}, {"order": "spins opposed in all of the Ce–Ce pairs at 4.42 Å and half at 5.29 Å (no moment on La)", "energy_meV_per_magnetic_atom": -19.6}, {"order": "spins opposed in none of the La–La pairs at 5.31 Å, none of the Ce–Ce pairs at 4.42 Å and all at 5.29 Å", "energy_meV_per_magnetic_atom": -7.4}, {"order": "parallel spins", "energy_meV_per_magnetic_atom": 0}, {"order": "Ce opposed to La (0.7 μB on Ce)", "energy_meV_per_magnetic_atom": 168}]}, "ground_state": {"method": "r²SCAN+rVV10", "program": "dft", "energy_above_hull_meV_per_atom": 0}, "notes_on_the_results": {"notes": ["By their coarse meshes of k-points, the list's energies can be several meV off.", "The magnetic order is undecided, since the lowest states are too close to rank with confidence. One of them has opposed spins and no net moment, and the values are for another.", "This is the lowest state found from 26 collinear starts. The list's distances and energies, per Ce, are from rougher runs with fewer k-points, on the structure to which parallel spins first relaxed. With the two compared states relaxed and with the full k-points, the best other state (spins opposed in all of the La–La pairs at 5.31 Å, none of Ce–Ce at 4.42 Å and all at 5.29 Å) lies 0.6 meV per Ce higher. The list leaves out further states, from 0.0 up.", "Parallel spins gain 55 meV per Ce by a distortion that changes the crystal's symmetry, to which an opposed order led, and the comparison allows for that. Much of that gain may come from another filling of the f orbitals, and not from the atoms' moves.", "A distortion to a lower symmetry shifts atoms by up to 0.02 Å, which is averaged out in the structure that is given. Before that averaging, Ce has 8 I (7 at 3.25 to 3.38 and 1 at 4.01 Å).", "The list is from before parallel spins gained 55 meV per Ce, so its differences hold much of that gain, and aren't couplings of the spins."]}}